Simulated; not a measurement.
{"reaction": "Hf(NMe2)3(SH) → Hf(NMe2)3 + SH", "what": "Loss of SH from tris(dimethylamido)(sulfanyl)hafnium as a radical, in the gas", "ligands": {"NMe2": "dimethylamido", "SH": "sulfanyl"}, "about": "Each species is calculated as one uncharged molecule in vacuum, in its lowest form found, whatever its form in a real solid, liquid or vapour. Molecules are chosen to fill series, and some have never been made.", "series": ["Loss of SH from M(NMe2)3(SH) as a radical, in the gas", "Loss of X from Hf(NMe2)3X as a radical, in the gas", "Loss of SH from Hf(SH)Z3 as a radical, in the gas"], "method": {"program": "The DFT code, in Gaussian basis sets, with all electrons and scalar relativity (X2C).", "structures": "Shapes, conformers and spins were searched with the learned potential OrbMol-v2. The lowest few of each spin were then relaxed in PBE0-D3(BJ), which also gave the harmonic vibrations. That used x2c-TZVPPall on C and H, and the energies' basis on other atoms.", "energies": "Single points on those structures, each with a search for lower electronic states, in x2c-TZVPPall (quadruple zeta from K on) with added diffuse functions, and with no counterpoise correction. Open shells are unrestricted, and so is a singlet where that lowers it. Each species has the spin that is lowest in ωB97M-V, which is the main method. ωB97M(2) is a double hybrid. Its second-order term can fail badly for a partly filled d shell, above all in the first row.", "CCSD(T)": "On restricted Hartree–Fock orbitals, in x2c-TZVPPall, plus MP2's change on going to x2c-QZVPPall with added diffuse functions. Hf to Hg instead have cc-pwCVTZ-PP and cc-pwCVQZ-PP, with core potentials. The valence is correlated, with any shells just under it, and the rest is frozen. It isn't extrapolated to a complete basis.", "thermal_terms": "An ideal gas at 1 bar, of rigid rotors with PBE0-D3(BJ)'s unscaled harmonic vibrations. The entropy of modes under about 100 cm⁻¹ is damped by Grimme's formula. Only one conformer counts, so entropies and free energies of floppy molecules are rough. All the methods share these terms, and the spin–orbit shift.", "charges_and_bond_orders": "Intrinsic charges and spin populations come from the DFT code's own form of intrinsic atomic orbitals, and bond orders are Wiberg–Mayer indices in similar orbitals.", "spin_orbit_coupling": "Its shift is that of self-consistent two-component PBE0, in a triple-zeta basis with spin–orbit core potentials on heavy atoms. A light degenerate radical has its first-order lowering instead, and a free F, Cl or Br atom has its hydride's shift plus that lowering (an atom's from the DFT code's built-in PBE atom)."}, "check_against_measurements": "This reaction counts as unchecked, as the check had too few cases like it. On 30 measured transition metals' bond enthalpies (nearly all to F, Cl or methyl, and none of them to Zr or Hf), ωB97M-V is off by a mean of 18 kJ/mol (4.8%), and passes the marks that were set beforehand.", "check_of_the_search": "Of 139 random reactions that were searched again, with 2.5 times the effort and other random starts, 0 of 263 species and 2 of 32 saddles came out over 4 kJ/mol lower. The largest fall in a barrier was 41 kJ/mol (13%). The reaction enthalpies moved by a mean of 0.1 kJ/mol (0.04%). That leaves out 1 whose repeat hadn't ended.", "products_less_reactants": {"enthalpy_at_298_K_kJ_per_mol": {"ωB97M-V": 427.4, "PBE0-D3(BJ)": 416.1, "r²SCAN-D4": 412.9, "ωB97M(2)": 427.1, "CCSD(T)": 421.4}, "agreement": "The 5 values agree on its sign. They span 14 kJ/mol, or 3% of ωB97M-V's.", "its_parts_kJ_per_mol": {"ωB97M-V electronic energy": 434.8, "spin–orbit shift": -2.1, "PBE0-D3(BJ) zero-point energy": -7.8, "heating to 298 K": 2.4}, "PBE0-D3(BJ)_entropy_at_298_K_J_per_mol_K": 144, "ωB97M-V_Gibbs_energy_at_1_bar_kJ_per_mol": {"298 K": 385, "500 K": 354, "700 K": 324}, "D3(BJ)_dispersion's_part_of_PBE0's_value_kJ_per_mol": 14.4}, "the_broken_bond_in_PBE0-D3(BJ)": {"ligand": "SH", "distances_Å": {"Hf–S": 2.485}, "bond_order": 0.88, "relaxed_force_constant_N_per_m": 163, "ligand's_intrinsic_charge_e": -0.43, "ligand's_Bader_charge_e": -0.66, "electronic_energy_to_part_the_unrelaxed_fragments_kJ_per_mol": 433, "their_relaxation_afterwards_kJ_per_mol": {"the rest": -10, "the ligand": 0}}, "ceilings_on_the_rate": {"method": "A rough ceiling, as no path was searched: the equilibrium constant, times the rate at which the two products would rejoin if every collision of hard spheres 5 Å across did so, and at most kT/h. A barrier to rejoining, a change of spin or the need to line up makes the real rate lower, perhaps by powers of ten. It's the forward rate alone, in the high-pressure limit, so a small molecule at a reactor's pressure can be far slower, and a surface far faster. The rates aren't checked against measurements, and an error of 10 kJ/mol changes one 8-fold at 300 °C. The methods share their entropies, whose error can be tenfold too, and isn't in the spread.", "200 °C": {"log10_of_the_rate_per_s": {"ωB97M-V": -29.7, "PBE0-D3(BJ)": -28.5, "r²SCAN-D4": -28.1, "ωB97M(2)": -29.7, "CCSD(T)": -29.1}, "spread_across_methods_in_powers_of_ten": 1.6, "in_ωB97M-V": {"set_by": "the products' parting", "ΔH_kJ_per_mol": 426, "log10_of_the_prefactor_of_exp(−ΔH/RT)_per_s": 17.4}}, "300 °C": {"log10_of_the_rate_per_s": {"ωB97M-V": -21.5, "PBE0-D3(BJ)": -20.5, "r²SCAN-D4": -20.2, "ωB97M(2)": -21.5, "CCSD(T)": -20.9}, "spread_across_methods_in_powers_of_ten": 1.3, "in_ωB97M-V": {"set_by": "the products' parting", "ΔH_kJ_per_mol": 425, "log10_of_the_prefactor_of_exp(−ΔH/RT)_per_s": 17.3}}, "400 °C": {"log10_of_the_rate_per_s": {"ωB97M-V": -15.7, "PBE0-D3(BJ)": -14.8, "r²SCAN-D4": -14.6, "ωB97M(2)": -15.7, "CCSD(T)": -15.3}, "spread_across_methods_in_powers_of_ten": 1.1, "in_ωB97M-V": {"set_by": "the products' parting", "ΔH_kJ_per_mol": 425, "log10_of_the_prefactor_of_exp(−ΔH/RT)_per_s": 17.2}}}, "species": [{"species": "Hf(NMe2)3(SH)", "name": "tris(dimethylamido)(sulfanyl)hafnium", "formula": "C6H19HfN3S", "spin": "singlet", "starts_relaxed": {"by the learned potential": 32, "by DFT, until clearly higher": 2}, "in_PBE0-D3(BJ)": {"bonds_to_the_centre": [{"ligand": "NMe2", "count": 3, "distances_Å": {"Hf–N": 2.016}, "bond_order": 1.01, "relaxed_force_constant_N_per_m": 321, "ligand's_intrinsic_charge_e": -0.29}, {"ligand": "SH", "count": 1, "distances_Å": {"Hf–S": 2.485}, "bond_order": 0.88, "relaxed_force_constant_N_per_m": 163, "ligand's_intrinsic_charge_e": -0.43}], "angles_degrees": {"N–Hf–N": [108, 109, 111], "N–Hf–S": [106, 111, 112]}, "centre's_charge_e": {"intrinsic": 1.27, "Bader": 2.38}, "dipole_moment_D": 2.93, "highest_filled_level_eV": -6.24, "orbital_gap_eV": 5.85, "zero_point_energy_kJ_per_mol": 663.5, "entropy_at_298_K_J_per_mol_K": 586, "strongest_harmonic_infrared_bands_[cm⁻¹,km/mol]": [[984, 335], [1297, 155], [2973, 371], [2979, 218], [3016, 220]], "atoms_Å": "Hf 0.000 0.000 0.000; C -2.485 -1.128 -1.140; N -1.048 -1.287 -1.144; C -0.611 -2.333 -2.030; H -2.871 -0.885 -2.140; H -2.994 -2.039 -0.796; H -2.788 -0.310 -0.477; H -1.035 -3.306 -1.745; H 0.476 -2.428 -2.007; H -0.914 -2.140 -3.069; C 0.279 0.503 2.863; N -0.458 -0.319 1.929; C -1.391 -1.203 2.575; H 0.883 -0.103 3.552; H 0.962 1.181 2.337; H -0.389 1.132 3.466; H -1.928 -1.798 1.835; H -2.131 -0.647 3.167; H -0.882 -1.897 3.258; C 2.384 -0.080 -1.689; N 1.961 -0.322 -0.329; C 3.052 -0.675 0.539; H 1.528 0.178 -2.327; H 2.856 -0.966 -2.135; H 3.098 0.752 -1.757; H 2.693 -0.851 1.555; H 3.556 -1.592 0.201; H 3.813 0.117 0.581; S -0.652 2.350 -0.476; H -0.045 2.383 -1.676"}}, {"species": "Hf(NMe2)3", "name": "tris(dimethylamido)hafnium", "formula": "C6H18HfN3", "spin": "doublet", "⟨S²⟩_in_ωB97M-V": 0.752, "starts_relaxed": {"by the learned potential": 32, "by DFT, until clearly higher": 1}, "in_PBE0-D3(BJ)": {"bonds_to_the_centre": [{"ligand": "NMe2", "count": 3, "distances_Å": {"Hf–N": 2.024}, "bond_order": 1.01, "relaxed_force_constant_N_per_m": 302, "ligand's_intrinsic_charge_e": -0.33}], "angles_degrees": {"N–Hf–N": [120]}, "centre's_charge_e": {"intrinsic": 0.98, "Bader": 1.86}, "centre's_intrinsic_spin_population": 1.04, "dipole_moment_D": 0.32, "highest_filled_level_eV": -4.0, "orbital_gap_eV": 3.04, "zero_point_energy_kJ_per_mol": 639.5, "entropy_at_298_K_J_per_mol_K": 534, "strongest_harmonic_infrared_bands_[cm⁻¹,km/mol]": [[984, 354], [1293, 151], [2971, 678], [3010, 225], [3069, 131]], "atoms_Å": "Hf 0.000 0.000 0.000; C 2.575 1.302 -0.858; N 1.780 0.101 -0.957; C 2.414 -0.897 -1.779; H 2.723 1.781 -1.837; H 3.569 1.097 -0.437; H 2.100 2.036 -0.198; H 3.382 -1.215 -1.366; H 2.600 -0.523 -2.796; H 1.783 -1.784 -1.875; C -2.120 1.656 1.350; N -0.992 1.705 0.450; C -0.739 3.041 -0.024; H -1.969 2.306 2.224; H -3.052 1.972 0.860; H -2.275 0.643 1.735; H 0.094 3.054 -0.732; H -1.612 3.456 -0.546; H -0.493 3.728 0.798; C -0.179 -3.003 0.102; N -0.945 -1.782 0.170; C -2.350 -2.036 0.350; H 0.892 -2.793 0.006; H -0.301 -3.609 1.011; H -0.474 -3.627 -0.754; H -2.553 -2.567 1.292; H -2.920 -1.104 0.363; H -2.756 -2.652 -0.465"}}, {"species": "SH", "name": "sulfanyl radical", "formula": "HS", "smiles": "[SH]", "spin": "doublet", "⟨S²⟩_in_ωB97M-V": 0.753}], "run_times": ["search over shapes, conformers and spins, with the learned potential OrbMol-v2, 3 runs (2 to 30 atoms): 11 to 287 s each on 4 vCPUs (AMD EPYC).", "PBE0-D3(BJ) relaxations and vibrations, in the DFT code, 2 runs (28 to 30 atoms): 367 to 681 s each on 16 vCPUs (AMD EPYC).", "single points in four functionals, with PBE0's charges and bond orders, in the DFT code, 2 runs (28 to 30 atoms): 186 to 234 s each on 16 vCPUs (AMD EPYC).", "PBE0-D3(BJ) relaxations and vibrations, in the DFT code (2 atoms): 5 s on 4 vCPUs (AMD EPYC).", "single points in four functionals, with PBE0's charges and bond orders, in the DFT code (2 atoms): 8 s on 4 vCPUs (AMD EPYC).", "PBE0 single points without and with spin–orbit coupling, in the DFT code (30 atoms): 32 s on 16 vCPUs (AMD EPYC).", "CCSD(T) in a triple-zeta basis, and MP2 in a quadruple-zeta one, in the DFT code (30 atoms): 67 s on one H200.", "PBE0 single points without and with spin–orbit coupling, in the DFT code (28 atoms): 122 s on 8 vCPUs (AMD EPYC).", "CCSD(T) in a triple-zeta basis, and MP2 in a quadruple-zeta one, in the DFT code (28 atoms): 174 s on one H100.", "PBE0 single points without and with spin–orbit coupling, in the DFT code (2 atoms): 4 s on 4 vCPUs (AMD EPYC).", "CCSD(T) in a triple-zeta basis, and MP2 in a quadruple-zeta one, in the DFT code (2 atoms): 4 s on 4 vCPUs (AMD EPYC).", "PBE0-D3(BJ) single points of the two unrelaxed fragments, in the DFT code (28 atoms): 49 s on 8 vCPUs (AMD EPYC)."]}